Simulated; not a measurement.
{"step": "AlH2Cl* → AlHCl* + H*", "face": "Cu(111)", "about": "Part of a network of reactions for the thermal atomic layer deposition of Cu on itself. The slab was cut from the crystal at rev-vdW-DF2's lattice (a = 3.608 Å), and is 6.2 Å thick, with its lowest 50% of atoms held. In rev-vdW-DF2's tests of this slab with Cl, CO and an adatom, a finer k-mesh than the energies' moved an energy of adsorption by up to 0.02 eV (1.4%), a wider cell (where the site was the same) by 0.03 eV (2.2%), and more held layers by 0.04 eV (3.0%), where the percentages are of those energies' mean size.", "method": "Plane-wave PAW DFT in our DFT code. rev-vdW-DF2 made the structures and vibrations, from starts that learned potentials proposed, and r²SCAN+rVV10, optB88-vdW and RPBE are single points on those structures. optB88-vdW is close kin to rev-vdW-DF2, so their agreement shows little, and RPBE has no dispersion, so it binds large fragments too weakly. A star marks what is adsorbed. Each fragment is alone in its cell on a clean face, where a film that grows is crowded and rough. Energies are electronic, with no zero-point energy unless they say so. The slab is Cu64, with its lowest 32 atoms held, in a cell of 0.90 nm² by 22.5 Å, with a dipole correction. Its k-mesh is 2×2 shifted for structures and 4×4 shifted for energies, which are extrapolated from a Gaussian smearing of 0.2 eV. Each energy had a search for lower electronic states. rev-vdW-DF2's also tested for a magnet, and the other methods have spin only where it found one. Wavenumbers are with the slab held still, so by the reduced mass the stretch of a bond to one of its atoms is too low, by up to about half where that atom is much the lighter. Reactants and products are each at their lowest found, and apart, from runs that aren't among those timed here. Free molecules and solids were relaxed in rev-vdW-DF2 too, in cells and meshes of their own, and each method has one cutoff for them and the slab. Atoms count as bonded within 1.22 times the sum of their covalent radii plus 0.1 Å, and hollows of different stacking aren't told apart.", "search": "The learned potential PET-MAD began 18 scans and 40 guesses with the bonds half made, and refined the lowest, which it also tried at 24 other places. Another learned potential climbed from 32 copies of the lowest tops. DFT tried 4 of the lowest paths, and a lower one may exist. Moves between sites and conformers are taken to be faster than the step. One calculator jumped between all these structures, which is the likely cause of any warning on its trajectory's energy.", "known_errors": ["Against 15 barriers of small molecules on Ru, Rh, Ir and NiAl, derived from measurements (three are those of functionals that match molecular beams, one of them RPBE), the mean absolute error was 0.41 eV (46% of the mean size) in rev-vdW-DF2, 0.50 (55%) in r²SCAN+rVV10, 0.35 (39%) in optB88-vdW and 0.16 (18%) in RPBE. On average rev-vdW-DF2 put the 7 from the gas 0.56 eV (77%) too low, the 5 splittings on the surface 0.29 eV (31%) too low and the 3 recombinations 0.28 eV (22%) too high. In rev-vdW-DF2, 29 differences between them of over 0.2 eV (0.87 on average) were 58% off, and 86% had the right sign. So rev-vdW-DF2 missed our pass mark (0.2 eV and 25%, with differences under 50% off and 85% right in sign). RPBE met it. Trends between faces are barely tested. No measured case had a halogen, a precursor or a large ligand, or was on Mo or a silicide.", "In all 26 whole reactions that were checked against tabulated enthalpies (of metal halides, carbonyls and RuO₄), all four methods put the way from the gaseous precursor to the film too far uphill, by a mean 1.6 to 1.9 eV a molecule (47% to 57% of the mean size). Their spread doesn't show this error, and how it's shared among the steps is unknown.", "A random 162 steps were searched again on PET-MAD alone, about three times as hard and from another seed. In rev-vdW-DF2 its top was over 0.1 eV lower (about 14% of a typical barrier) in 24, and that much higher in 11. Only 10 of the lower ones were converged saddles that lead to the products, and those were at most 0.5 eV lower.", "As a test of the program alone, VASP made r²SCAN+rVV10 single points on the same structures for 1099 steps of smaller fragments without spin. Its barriers differed from our DFT code's by a mean 0.004 eV (0.6% of their mean size), and by at most 0.03."], "outcome": "The top is a saddle that was converged on DFT's forces, with a negative curvature along its mode. DFT relaxations from its two sides gave the structures before and after it. Those could stop at 0.05 eV/Å, so either may be a shelf and no true minimum.", "top_above_the_reactants_eV": {"rev-vdW-DF2": 0.04, "r²SCAN+rVV10": 0.03, "optB88-vdW": 0.06, "RPBE": 0.02, "range": "0.04 eV, of values near zero (0.03 eV without RPBE)"}, "top_above_the_free_molecule_eV": {"rev-vdW-DF2": -1.58, "r²SCAN+rVV10": -2.08, "optB88-vdW": -1.48, "RPBE": -0.98, "range": "1.10 eV, 72% of their mean size (0.60 eV without RPBE)", "signs": "agree"}, "reaction_energy_eV": {"rev-vdW-DF2": -0.1, "r²SCAN+rVV10": -0.12, "optB88-vdW": -0.07, "RPBE": -0.13, "range": "0.06 eV, 57% of their mean size (0.05 eV without RPBE)", "signs": "agree"}, "rates": {"about": "By transition-state theory, at kT/h over the highest in free energy of the top and the two sides, with no tunnelling, diffusion or count of equivalent paths. Where two fragments meet, a constant is per site, and is to be multiplied by both coverages. The adsorbate's atoms vibrate harmonically on a rigid slab, with imaginary modes and those under 50 cm⁻¹ raised to that, which understates the entropy of what is loosely bound.", "°C": [200, 300, 400], "forward": {"rev-vdW-DF2_zero_point_change_to_the_top_eV": -0.05, "rev-vdW-DF2_prefactor_over_the_top_at_300_°C_per_s": "5.0e+12", "log10_rate_constant_per_s": {"rev-vdW-DF2": [12.8, 12.8, 12.8], "r²SCAN+rVV10": [12.8, 12.9, 12.9], "optB88-vdW": [12.6, 12.6, 12.7], "RPBE": [13.0, 12.9, 12.9], "range": [0.4, 0.3, 0.2], "range_without_RPBE": [0.2, 0.3, 0.2]}}, "backward": {"rev-vdW-DF2_zero_point_change_to_the_top_eV": -0.03, "rev-vdW-DF2_prefactor_over_the_top_at_300_°C_per_s": "4.1e+12", "log10_rate_constant_per_s": {"rev-vdW-DF2": [11.4, 11.6, 11.8], "r²SCAN+rVV10": [11.2, 11.5, 11.7], "optB88-vdW": [11.5, 11.7, 11.9], "RPBE": [11.3, 11.5, 11.7], "range": [0.3, 0.2, 0.2], "range_without_RPBE": [0.3, 0.2, 0.2]}}, "from_the_gas": {"about": "Of an ideal gas that is trapped at every collision, and then either leaves or takes this step, on 15 sites a nm².", "collisions_per_site_and_s_at_10_Pa": [10000.0, 9100.0, 8400.0], "log10_chance_per_collision": {"rev-vdW-DF2": [0.0, 0.0, 0.0], "r²SCAN+rVV10": [0.0, 0.0, 0.0], "optB88-vdW": [0.0, 0.0, 0.0], "RPBE": [0.0, 0.0, 0.0], "range": [0.0, 0.0, 0.0], "range_without_RPBE": [0.0, 0.0, 0.0]}}}, "in_rev-vdW-DF2": {"apart": {"AlH2Cl*": "Al to 3 Cu; H to 1 Cu (×2)", "AlHCl*": "Al to 3 Cu; H to 1 Cu", "H*": "H to 3 Cu"}, "along_the_path": {"before": {"eV_against_the_top_on_the_structures_mesh": -0.05, "parting_Al1–H3_Å": 1.76, "bonded": "Al to 3 Cu; H to 1 Cu (×2)"}, "top": {"eV_against_the_top_on_the_structures_mesh": 0.0, "parting_Al1–H3_Å": 1.91, "bonded": "Al to 3 Cu; H to 1 Cu (×2)"}, "after": {"eV_against_the_top_on_the_structures_mesh": -0.09, "parting_Al1–H3_Å": 2.84, "bonded": "Al to 3 Cu; H to 3 Cu; H to 1 Cu"}}, "at_the_top": {"bonds_to_the_slab_Å": {"Al1–Cu(s)": [2.39, 2.43, 2.5], "H3–Cu(s)": [1.63], "H4–Cu(s)": [1.63]}, "own_bonds_Å": {"Al1–Cl2": 2.1, "Al1–H3": 1.91, "Al1–H4": 1.77}, "bader_charge_e": 0.23, "bader_charges_e": {"Al1": 2.0, "Cl2": -0.8, "H3": -0.45, "H4": -0.53}, "work_function_eV": {"clean": 5.02, "with_it": 5.34}, "d_band_centre_of_the_bonded_atoms_when_clean_eV": -2.44, "largest_move_of_a_slab_atom_Å": 0.13, "wavenumbers_cm-1": "123i 47 84 136 181 194 381 551 672 1064 1324 1362", "structure_Å": "Al1 0.00 0.00 1.91; Cl2 -0.23 0.45 3.95; H3 1.82 0.16 1.35; H4 -0.07 -1.75 1.65; Cu(s) -0.21 -1.54 0.04; Cu(s) -1.42 0.79 0.01; Cu(s) 1.18 0.83 0.00"}}, "notes": ["No barrier was sought between the gas and its adsorbed state."], "run_times": ["a search for a fragment's poses with the learned potential PET-MAD (68 atoms): 237 s on 16 vCPUs (Intel Xeon).", "a search for a step's saddles with the learned potential PET-MAD (68 atoms): 614 s on 16 vCPUs (AMD EPYC).", "rev-vdW-DF2 search for a saddle and its ends in our DFT code, with the learned potential PET-MAD choosing the steps, 2 runs (68 atoms): 319 to 737 s each on 16 vCPUs (AMD EPYC, Intel Xeon).", "rev-vdW-DF2 relaxation of a slab in our DFT code (64 atoms): 33 s on 16 vCPUs (AMD EPYC).", "rev-vdW-DF2 single point on a slab in our DFT code, with a search for lower electronic states, 3 runs (64 to 68 atoms): 61 to 1,174 s each on 16 vCPUs (AMD EPYC, Intel Xeon).", "r²SCAN+rVV10 single point on a slab in our DFT code, with a search for lower electronic states, 2 runs (64 to 68 atoms): 156 to 272 s each on 16 vCPUs (AMD EPYC, Intel Xeon).", "optB88-vdW single point on a slab in our DFT code, with a search for lower electronic states, 2 runs (64 to 68 atoms): 51 to 81 s each on 16 vCPUs (AMD EPYC, Intel Xeon).", "RPBE single point on a slab in our DFT code, with a search for lower electronic states, 2 runs (64 to 68 atoms): 42 to 49 s each on 16 vCPUs (AMD EPYC).", "searches for saddles and their ends with a learned potential, and not DFT (68 atoms): 14 s on one shared H100.", "rev-vdW-DF2 force constants of an adsorbate by finite differences in our DFT code (68 atoms): 436 s on 16 vCPUs (AMD EPYC)."]}